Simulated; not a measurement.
{"formula": "C16H18Cs2N4O12V2", "space_group": "P-1", "property": "orbital make-up of the electronic states", "method": {"name": "r²SCAN+rVV10, with Löwdin's projections of the states", "program": "our DFT code", "known_error": "In our tests on 61 crystals, our DFT code and VASP agreed within 0.05 eV on a centre and 1 point on a share nine times in ten, but another choice of orbitals often changes a share by 10 to 60% of itself, and typically moves a centre by 0.1 eV, or by 0.3 for an early metal's d and 0.7 for a metal's p."}, "notes": ["Our DFT code projects the states on free atoms' orbitals, made orthogonal by Löwdin's method, and our own script averages over energy, so counts and shares are approximate.", "A shell's centre is the mean energy of the middle 80% of its filled states, over all its element's atoms, and its marks are the means around their 10% and 90% points. Its count includes its share of the bonds, so a formally empty shell has one too.", "What a shell has below the lowest energy that is counted, as in the 2s bands of N, O and F, is left out, so its count can be short.", "Energies are from the valence-band top, and states are counted down to −12 eV, or −17 for Cs 5p. A shell may have gaps between its marks, so its centre is a mean and needn't be a level. Weight in a distant band can pull a mark far out, and the centre too.", "The shares of the highest filled and the lowest empty state are means over any states that are degenerate with them. Those within 0.3 eV can differ, since a flatter band nearby can outweigh that state.", "The rest of the states lies in shells that aren't named, such as most elements' outer s, or in no orbital, as between the atoms. Most metals' empty p shells aren't projected on, so their neighbours' counts and shares take in part of that weight.", "The empty d shell of Cs isn't projected on, so the other atoms' shares take in part of that weight.", "These states are calculated without spin–orbit coupling, which would split Cs 5p.", "The remaining notes are on the crystal's structure and ground state.", "The gap in r²SCAN+rVV10 is typically 20 to 30% too narrow, by our tests."], "structure": {"cell": {"a": 7.274, "b": 9.135, "c": 10.019, "alpha": 65.08, "beta": 82.89, "gamma": 76.58}, "sites": [["Cs", "2i", 0.1939, 0.2226, 0.4532], ["V", "2i", 0.2865, 0.7496, 0.7323], ["C", "2i", 0.071, 0.5525, 0.965], ["C", "2i", 0.1818, 0.098, 0.0117], ["C", "2i", 0.1894, 0.9941, 0.1616], ["C", "2i", 0.3146, 0.1957, 0.9489], ["C", "2i", 0.3272, 0.9892, 0.2481], ["C", "2i", 0.4125, 0.7016, 0.0353], ["C", "2i", 0.4529, 0.1964, 0.0348], ["C", "2i", 0.4582, 0.0926, 0.1874], ["O", "2i", 0.0455, 0.6284, 0.3076], ["O", "2i", 0.089, 0.6164, 0.8233], ["O", "2i", 0.155, 0.8706, 0.5922], ["O", "2i", 0.2661, 0.4882, 0.5531], ["O", "2i", 0.4148, 0.9112, 0.7267], ["O", "2i", 0.451, 0.6219, 0.6867], ["N", "2i", 0.1708, 0.5768, 0.0509], ["N", "2i", 0.2922, 0.6777, 0.9643], ["H", "2i", 0.0698, 0.4171, 0.6552], ["H", "2i", 0.0866, 0.6047, 0.2201], ["H", "2i", 0.0736, 0.1029, 0.9442], ["H", "2i", 0.0888, 0.9136, 0.2121], ["H", "2i", 0.2189, 0.5588, 0.4545], ["H", "2i", 0.313, 0.2755, 0.8323], ["H", "2i", 0.3425, 0.5452, 0.581], ["H", "2i", 0.3322, 0.9082, 0.3645], ["H", "2i", 0.4128, 0.6362, 0.1548]], "relaxed_in": "r²SCAN+rVV10", "starting_structure": "a measured one from the Crystallography Open Database"}, "values": {"filled_shells": {"Cs 5p": {"electrons_per_atom": 6.0, "centre_eV": -6.72, "lower_mark_eV": -7.2, "upper_mark_eV": -5.7}, "V 3d": {"electrons_per_atom": 3.0, "centre_eV": -3.52, "lower_mark_eV": -6.3, "upper_mark_eV": -2.5}, "C 2p": {"electrons_per_atom": 2.6, "centre_eV": -5.12, "lower_mark_eV": -9.7, "upper_mark_eV": -1.1}, "O 2p": {"electrons_per_atom": 4.8, "centre_eV": -3.62, "lower_mark_eV": -7.7, "upper_mark_eV": -1.5}, "N 2p": {"electrons_per_atom": 3.3, "centre_eV": -4.65, "lower_mark_eV": -8.9, "upper_mark_eV": -0.9}, "H 1s": {"electrons_per_atom": 0.6, "centre_eV": -6.38, "lower_mark_eV": -9.5, "upper_mark_eV": -3.5}}, "shares_within_0.3_eV_of_the_valence_band_top_percent": {"C 2p": 59, "O 2p": 20, "N 2p": 18, "V 3d": 1, "the rest": 2}, "shares_within_0.3_eV_of_the_conduction_band_bottom_percent": {"C 2p": 64, "O 2p": 13, "N 2p": 13, "V 3d": 7, "the rest": 3}, "shares_of_the_highest_filled_state_percent": {"C 2p": 53, "N 2p": 25, "O 2p": 18, "V 3d": 1, "the rest": 2}, "shares_of_the_lowest_empty_state_percent": {"C 2p": 66, "O 2p": 14, "N 2p": 12, "V 3d": 5, "the rest": 3}}, "ground_state": {"method": "r²SCAN+rVV10", "program": "our DFT code", "energy_above_hull_meV_per_atom": 184, "magnetic_order": "none"}, "notes_on_the_results": {"notes": ["The highest energy at which Cs 5p holds most of the states is −6.62 eV, with no empty range between that and the next filled states."]}, "run_times": {"this_property": ["Our DFT code, r²SCAN+rVV10 single point with density of states (54 atoms, 36 k-points, 336-point k-mesh for the density of states): 4.2 min on 16 vCPUs (AMD EPYC)."]}}